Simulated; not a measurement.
{"formula": "Cu3VS4", "space_group": "P-43m", "property": "relaxed structure and ground state", "method": {"name": "MS2", "program": "VASP 6.6.1", "in_general": "The crystal is relaxed with density functional theory in VASP, a plane-wave PAW code, using MS2, a meta-GGA functional, with spin. DFT starts from a learned potential's guess (PET-MAD or PET-OMat) where that lies near the starting structure, and from the starting structure too where the guess goes far. A few collinear magnetic orders are tried wherever a moment survives, and the relaxation keeps the starting symmetry unless such an order lowers it. All this is at 0 K, for perfectly ordered crystals, without zero-point energy, spin–orbit coupling, a Hubbard U or long-range dispersion forces. VASP gives the energies, forces and stresses, and our own optimiser moves the atoms and the cell, with the stress corrected for the finite cutoff. In our tests, runs on one structure settled in states up to 0.17 eV per atom apart, and volumes were up to 8% too small."}, "structure": {"cell": {"a": 5.367}, "sites": [["Cu", "3c", 0, 0.5, 0.5], ["V", "1b", 0.5, 0.5, 0.5], ["S", "4e", 0.2621, 0.2621, 0.2621]], "relaxed_in": "MS2", "starting_structure": "a measured one from the Crystallography Open Database", "before_relaxation": {"space_group": "P-43m", "cell": {"a": 5.391}, "sites": [["Cu", "3c", 0, 0.5, 0.5], ["V", "1b", 0.5, 0.5, 0.5], ["S", "4e", 0.2628, 0.2628, 0.2628]]}}, "values": {"volume_Å3_per_atom": 19.33, "density_g_per_cm3": 3.97, "formation_energy_eV_per_atom": -0.565, "band_gap_eV": 1.29, "least_direct_gap_eV": 1.6, "magnetic_order": "none"}, "measured": ["Measured at an unlisted temperature: a = 5.391 Å (Trojer, American Mineralogist 51, 890, 1966; COD 9000142). The relaxed volume is 1.3% smaller. In the measured cell, the relaxed fractional coordinates put every atom within 0.01 Å of its measured place."], "notes_on_the_results": {"notes": ["Relaxed Cu₃VS₄: space group P-43m, 8 atoms in the primitive cell, 19.33 Å³ per atom, 3.97 g/cm³", "Neighbours: Cu has 4 S at 2.29 Å and 2 V at 2.68 Å [CuS₄ tetrahedron, angles 104 to 112°]. V has 4 S at 2.21 Å and 6 Cu at 2.68 Å [VS₄ tetrahedron]. S has 1 V at 2.21 Å and 3 Cu at 2.29 Å. The shortest Cu–Cu distance is 3.80 Å.", "Formation energy: −0.565 eV per atom, from fcc Cu (space group Fm-3m), bcc V (space group Im-3m) and orthorhombic S₈ (space group Fddd).", "Magnetism: no moments survive from a start with parallel spins.", "Band gap (MS2): 1.29 eV, indirect, from R to X. The least direct gap is 1.60 eV, at a point near k = (0.5, 0.5, 0.18). Here k is in the reciprocal axes of the conventional cell."]}, "run_times": {"this_calculation": ["VASP, MS2 single point, 2 runs (8 atoms): 1.8 min (32 k-points, spin-polarised, light settings) and 3.3 min (128 k-points) on 4 vCPUs.", "The learned potential PET-OMat, finite-difference Hessian to precondition DFT's relaxation (8 atoms): 14 s on 4 vCPUs (AMD EPYC).", "VASP, MS2 relaxation (8 atoms, 32 k-points, 3 steps): 2.9 min on 16 vCPUs (AMD EPYC).", "VASP, MS2 single point with band energies (8 atoms, 54 k-points, bands at 70 k-points): 9.9 min on 4 vCPUs (AMD EPYC).", "Together these used 1.8 vCPU-hours."]}}